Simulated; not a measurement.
{"formula": "Fe5Ni3", "space_group": "Cmmm", "property": "surface energy and work function", "of": {"face": "(1 1 0)", "termination": "half a plane of FeNi, with Fe at 1.07 Å beneath it as cut"}, "method": {"name": "r²SCAN on a slab", "program": "dft", "known_error": "In our r²SCAN tests on four faces of Fe and Ni, work functions were 0.25 to 1.0 eV too low, and Fe's mean surface energy matched measurement; other magnets' are untested."}, "notes": ["The slab was started in the crystal's magnetic order, and no other was tried at the face.", "The surface stress is rough: in our test on one face of a metal, it went from 0.8 to 1.9 N/m with the mesh and the thickness.", "The moments are sizes, for each element's outermost atoms, however deep those lie. Each is within a sphere whose radius is about 0.4 of its atom's shortest bond, so a change in that bond at the face changes the value by that alone.", "The cut leaves half of one plane on each side, and a face that ends in a whole plane can have very different values.", "The cut breaks 36.5 Fe–Ni (2.42 to 2.75 Å), 15.6 Fe–Fe (2.45 to 2.48 Å) and 10.4 Ni–Ni (2.58 Å) bonds per nm², for the two new faces together.", "The slab is bare and stoichiometric. A learned potential (PET-OMat) chose its cut and starting positions, from which r²SCAN relaxed it. A reconstruction may have been missed, and no other thickness was tried.", "The remaining notes are on the crystal's structure and ground state.", "r²SCAN puts the magnetic metals Cr, Fe and Co too low in energy beside many of their compounds, so one that has been made can seem unstable, most of all where that element is among its competing phases.", "r²SCAN can give a metal moments that are too large, or that the real one lacks, and can choose the wrong order."], "caution": "The crystal's structure or ground state is in some doubt; see the notes after the results.", "structure": {"cell": {"a": 6.062, "b": 7.722, "c": 3.911}, "sites": [["Fe", "2a", 0, 0, 0], ["Fe", "4e", 0.25, 0.25, 0], ["Fe", "4j", 0, 0.2749, 0.5], ["Ni", "2b", 0.5, 0, 0], ["Ni", "4h", 0.2214, 0, 0.5]], "relaxed_in": "r²SCAN", "starting_structure": "a calculated one from the Alexandria database", "slab": {"atoms": 48, "thickness_A": 14.3, "surface_cell": {"a": 4.91, "b": 7.82, "gamma": 90.0}}}, "values": {"surface_energy_J_per_m2": 2.54, "work_function_eV": 4.34, "tensile_surface_stress_averaged_over_directions_N_per_m": 1.2, "outer_atoms_move_out_from_slab_middle_A": {"Ni": -0.28, "Fe": -0.12}, "moment_within_spheres_of_topmost_atoms_μB": {"Ni": 0.89, "Fe": 3.09}, "their_moment_within_spheres_in_the_crystal_μB": {"Ni": 0.88, "Fe": 2.85}}, "ground_state": {"method": "r²SCAN", "program": "dft", "energy_above_hull_meV_per_atom": 37, "magnetic_order": "ferromagnetic"}, "notes_on_the_results": {"notes": ["Another cut of this face gives 2.48 J/m², as the mean of its two sides.", "Another cut of this face gives 2.41 J/m², as the mean of its two sides.", "The remaining notes are on the crystal's structure and ground state.", "The crystal's relaxation moved far from the starting structure."]}, "run_times": {"this_property": ["The learned potential PET-OMat, first guess at the structure, which DFT may not use (8 atoms): 9 s on 4 vCPUs (AMD EPYC).", "The learned potential PET-OMat, screening and relaxations of candidate slabs, 3 runs (at most 96 atoms): from 35 s (1 face) to 4.4 min (12 faces) on 16 vCPUs (AMD EPYC), summing to 5.9 min.", "r²SCAN relaxation in a fixed cell, 2 runs (spin-polarised, cell with vacuum, 5 steps): 2.2 min (48 atoms, 32 k-points) and 3.0 min (24 atoms, 80 k-points) on 16 vCPUs.", "r²SCAN relaxation in a fixed cell (24 atoms, 64 k-points, spin-polarised, cell with vacuum, 5 steps): 6 s on one H100 GPU.", "r²SCAN single point, 4 runs (spin-polarised): from 26 s (8 atoms, 2,448 k-points) to 4.0 min (48 atoms, 72 k-points, cell with vacuum) on 16 vCPUs, summing to 7.8 min.", "r²SCAN single point, 2 runs (8 atoms, spin-polarised): 2.5 min (2,352 k-points) and 4.7 min (2,304 k-points) on 4 vCPUs (Intel Xeon).", "r²SCAN relaxation in a fixed cell, 2 runs (spin-polarised, cell with vacuum): 4.0 min (48 atoms, 40 k-points, 6 steps) and 5.5 min (24 atoms, 80 k-points, 14 steps) on 16 vCPUs (AMD EPYC).", "r²SCAN single point, 3 runs (spin-polarised): from 79 s (16 atoms, 1,176 k-points) to 3.1 min (48 atoms, 84 k-points, cell with vacuum) on 16 vCPUs (AMD EPYC), summing to 6.7 min.", "Together these used 9.8 vCPU-hours and 6 s of an H100.", "These runs were for 5 cuts of its faces together."]}}